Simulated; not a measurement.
{"formula": "HfZrNiRh", "space_group": "F-43m", "property": "optical response and colour of a metal", "method": {"name": "r²SCAN", "program": "dft", "known_error": "In our tests on 21 metals, its reflectance near 633 nm missed the measured one by 4 percentage points in the median, but by 19 to 28 in copper, TiN and AuAl₂, and in an earlier test by 38 in VN."}, "notes": ["The spectrum is that of independent particles, without local fields or spin–orbit coupling. The free electrons' damping isn't calculated, but taken as 0.1 eV. The transitions between bands are smeared by 0.1 eV, and their lifetimes, which would smooth peaks and dips, are left out.", "A reflectance is a flat surface's at normal incidence, and the colour is that of its mirror reflection in daylight. They and ε are means over polarisations. The film is free-standing and has that mean ε, and the sunlight is AM1.5G. The sphere is far smaller than the wavelength, and a value for a range is a mean over photon energy. The dip is the lowest clear local minimum from 390 to 750 nm, and its place is only rough.", "The lowest plasmon is taken as the first energy at which ε₁ rises through zero with an ε₂ under 2, or under 5 if that zero is sharp. The strongest peak of energy loss can lie far higher. Over 8 eV ε₁ often grazes zero, so the plasmon can be many eV wide, and another zero could have counted. Its energy hasn't been tested against measurement."], "structure": {"cell": {"a": 6.457}, "sites": [["Hf", "4a", 0, 0, 0], ["Zr", "4b", 0.5, 0.5, 0.5], ["Ni", "4c", 0.25, 0.25, 0.25], ["Rh", "4d", 0.75, 0.75, 0.75]], "relaxed_in": "r²SCAN", "starting_structure": "a calculated one from the Alexandria database"}, "values": {"unscreened_plasma_energy_of_free_electrons_eV": 5.71, "lowest_plasmon_eV": 12.31, "interband_onset_eV": null, "reflectance_percent": {"450 nm": 37, "550 nm": 38, "633 nm": 52, "650 nm": 58}, "permittivity_at_633_nm": {"ε1": -4.1, "ε2": 8.5}, "dip_in_reflectance": {"wavelength_nm": 490, "reflectance_percent": 36}, "interband_ε2": {"0.5 eV": 91, "0.75 eV": 32, "1 eV": 20, "1.25 eV": 14, "1.5 eV": 14, "2 eV": 8.1, "3 eV": 12, "5 eV": 9.6}, "plasmonic_quality_−ε1/ε2_at_633_nm": 0.49, "colour_CIELAB": {"L*": 70, "a*": 9, "b*": 4, "C*": 10}, "sunlight_absorbed_by_an_opaque_piece_percent": 39, "daylight_through_a_10_nm_film_percent": 44, "absorption_of_a_small_sphere_in_water_um2_per_um3": {"400 to 700 nm": 19, "700 to 1350 nm": 6.0}, "mean_interband_ε2_from_800_to_2500_nm": 27}, "ground_state": {"method": "r²SCAN", "program": "dft", "energy_above_hull_meV_per_atom": 123, "magnetic_order": "none"}, "notes_on_the_results": {"notes": ["The mean ε₁ first rises through zero at 2.17 eV, but with an ε₂ of 8.8 that is too damped to count as a plasmon. The lowest zero that is sharp, or has little loss, is the plasmon at 12.31 eV.", "Up to 8 eV, the mean ε₂ of the transitions between bands has local peaks of 15 at 3.5 eV and 12 at 5.8 eV. It is already over 1 at 0.3 eV, the lowest energy that is looked at, so no onset is given. A clear window, in which it stays under 1 just above the plasmon, is looked for only where the plasmon lies under 5 eV.", "Between 0.5 and 5 eV, a small sphere of it in water absorbs with its most prominent peak at 2.00 eV, where its cross-section for each volume is 25 μm² per μm³ and ε is −3.0 + 8.5i. By 5 eV that cross-section has risen further, to 53. The sphere's plasmon needs ε₁ near −3.5 and a small ε₂."]}, "run_times": {"this_property": ["r²SCAN single point with independent-particle optics (4 atoms, 1,024 k-points, 79 bands, k·p interpolation between the k-points): 42 s on 4 vCPUs (Intel Xeon)."]}}